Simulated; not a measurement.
{"formula": "LaTi2Zn9", "space_group": "R-3m", "property": "orbital make-up of the electronic states", "method": {"name": "r²SCAN, with Löwdin's projections of the states", "program": "our DFT code", "known_error": "In our tests on 61 crystals, our DFT code and VASP agreed within 0.05 eV on a centre and 1 point on a share nine times in ten, but another choice of orbitals often changes a share by 10 to 60% of itself, and typically moves a centre by 0.1 eV, or by 0.3 for an early metal's d and 0.7 for a metal's p."}, "notes": ["Our DFT code projects the states on free atoms' orbitals, made orthogonal by Löwdin's method, and our own script averages over energy, so counts and shares are approximate.", "A shell's centre is the mean energy of the middle 80% of its filled states, over all its element's atoms, and its marks are the means around their 10% and 90% points. Its count includes its share of the bonds, so a formally empty shell has one too.", "In our tests against measurement (in arXiv:1505.05245 and arXiv:2007.11150), r²SCAN put the d states of Zn and Cd 1.6 to 3.2 eV too high.", "Energies are from the Fermi level, and states are counted down to −12 eV, or −17 for La 5d, Ti 3d and Zn 3d. A shell may have gaps between its marks, so its centre is a mean and needn't be a level. Weight in a distant band can pull a mark far out, and the centre too.", "Densities of states are of both spins, and are converged to about 5%, except beside narrow peaks and in dips. Those at the Fermi level are averaged over about 0.1 eV, so beside a steep edge they take in its tail.", "The rest of the states lies in shells that aren't named, such as most elements' outer s, or in no orbital, as between the atoms. Most metals' empty p shells aren't projected on, so their neighbours' counts and shares take in part of that weight.", "The d shell of La is wide enough to take in part of the neighbours' states, so its weight in the filled states and at the Fermi level can be too high.", "The f shell of La is empty in the free atom, so its count is mixed in from other states, and its weight in the filled states and at the Fermi level depends much on the projection.", "The remaining notes are on the crystal's structure and ground state.", "r²SCAN can give a metal moments that are too large, or that the real one lacks, and can choose the wrong order."], "caution": "The crystal's structure or ground state is in some doubt; see the notes after the results.", "values": {"filled_shells": {"La 5d": {"electrons_per_atom": 3.3, "centre_eV": -2.45, "lower_mark_eV": -7.1, "upper_mark_eV": -0.5}, "La 4f": {"electrons_per_atom": 0.2, "centre_eV": -1.52, "lower_mark_eV": -5.9, "upper_mark_eV": -0.2}, "Ti 3d": {"electrons_per_atom": 3.1, "centre_eV": -1.18, "lower_mark_eV": -4.0, "upper_mark_eV": -0.3}, "Zn 3d": {"electrons_per_atom": 10.0, "centre_eV": -7.6, "lower_mark_eV": -8.2, "upper_mark_eV": -7.0}}, "states_at_the_fermi_level_per_eV_per_atom": 0.36, "mean_states_per_eV_per_atom_in_ranges_from_the_fermi_level": {"−1.5 to 0 eV": 0.56, "−0.3 to 0 eV": 0.39, "0 to 0.3 eV": 0.37, "0 to 1.5 eV": 0.44}, "shares_at_the_fermi_level_percent": {"Ti 3d": 45, "La 5d": 13, "La 4f": 2, "Zn 3d": 2, "the rest": 38}, "states_at_the_fermi_level_per_eV_per_atom_of_its_element": {"La 5d": 0.57, "La 4f": 0.076, "Ti 3d": 0.98, "Zn 3d": 0.008}}, "structure": {"cell": {"a": 5.19, "c": 25.029}, "sites": [["La", "3a", 0, 0, 0], ["Ti", "6c", 0, 0, 0.1482], ["Zn", "3b", 0, 0, 0.5], ["Zn", "6c", 0, 0, 0.3352], ["Zn", "18h", 0.1629, 0.8371, 0.2459]], "relaxed_in": "r²SCAN", "starting_structure": "a guess, made by putting other elements into a known structure and scaling its cell"}, "ground_state": {"method": "r²SCAN", "program": "our DFT code", "energy_above_hull_meV_per_atom": 31, "magnetic_order": "antiferromagnetic", "kind_of_order_is_decided_in_this_method": false}, "notes_on_the_results": {"notes": ["Within 1.5 eV of the Fermi level the density of states, per eV and atom and averaged over about 0.1 eV, is highest (0.78) at the upper end of that range. Within 1.5 eV of the Fermi level it is lowest (0.32) at +0.55 eV.", "The remaining notes are on the crystal's structure and ground state.", "The magnetic order is undecided, since the lowest states are too close to rank with confidence."]}, "run_times": {"this_property": ["Our DFT code, r²SCAN single point with density of states (24 atoms, 8×8×8 k-mesh, 15×15×15 k-mesh for the density of states, spin-polarised): 6.1 min on 16 vCPUs (AMD EPYC)."]}}